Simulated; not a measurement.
{"formula": "CaTi2O5", "space_group": "Pmmn", "property": "Bader charges", "method": {"name": "r²SCAN, with Bader's analysis of the density", "program": "our DFT code", "known_error": "In our tests on over 100 crystals, our DFT code's and VASP's mean charges of an element differed by 0.01 e in the median, and by about 0.3 e at most, in perchlorates, where our DFT code's match a calculation with all the electrons."}, "notes": ["Sites are numbered by element in the order of the structure's list, and are given only where an element's atoms differ by 0.05 e or more.", "A Bader charge is not an oxidation state: in a salt it's usually smaller, and in an alloy it also counts how the atoms share the space.", "Our own script averages the atoms' charges, and gives any maximum of the density on a bond between two like atoms of a non-metal or metalloid to those atoms.", "The remaining notes are on the crystal's structure and ground state.", "In a wide-gap oxide of Ti, V, Nb, Ta, Mo or W, the gap in r²SCAN is typically 0 to 15% below the measured edge of absorption, by our tests."], "structure": {"origin_choice": 2, "cell": {"a": 3.607, "b": 11.599, "c": 4.902}, "sites": [["Ca", "2a", 0.25, 0.25, 0.1376], ["Ti", "4e", 0.25, 0.5982, 0.394], ["O", "2b", 0.25, 0.75, 0.54], ["O", "4e", 0.25, 0.0757, 0.4676], ["O", "4e", 0.25, 0.6271, 0.0525]], "relaxed_in": "r²SCAN", "starting_structure": "a calculated one from the Materials Project"}, "values": {"mean_charges_e": {"Ca": 1.64, "Ti": 2.26, "O": -1.23}, "charges_of_unlike_sites_e": {"O1": -1.28, "O2": -1.29, "O3": -1.15}, "mean_basin_volumes_Å3": {"Ca": 11.9, "Ti": 7.7, "O": 15.1}}, "ground_state": {"method": "r²SCAN", "program": "our DFT code", "energy_above_hull_meV_per_atom": 24, "magnetic_order": "none"}, "notes_on_the_results": {"notes": ["The remaining notes are on the crystal's structure and ground state.", "The crystal lies 24 meV per atom above another structure of this formula, one built by analogy with a form of CaGe₂O₅, in space group Pbam."]}, "run_times": {"this_property": ["Our DFT code, r²SCAN single point with Bader charges (16 atoms, 210 k-points): 19 s on 4 vCPUs (AMD EPYC)."]}}